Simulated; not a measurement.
{"material": "amorphous HfSiO₄", "nominal_atomic_percent": {"Hf": 16.67, "O": 66.67, "Si": 16.67}, "how_its_cells_were_made": "The learned potential PET-MAD-S 1.6 cooled 6 melts of about 102 atoms (starting temperature 4200 to 4400 K) at 92 to 98 K/ps, with its pressure corrected to DFT's, to 45% of their starting temperature, and then to 300 K in a few ps. VASP, in r²SCAN+rVV10 without spin, then relaxed each glass's atoms and volume at 0 K. Springs kept the hot anions from pairing. So fast a quench leaves more disorder than a real glass has, and the composition may really crystallise or unmix.", "cell": "Number 1 of 6. One cell's values scatter about the glass's.", "atoms_in_the_cell": {"Hf": 17, "O": 68, "Si": 17}, "structure": {"method": "A learned potential's quench, last relaxed in r²SCAN+rVV10 by our DFT code.", "cubic_cell_side_angstrom": 11.023, "positions_angstrom": {"Hf": [[4.31, 5.32, 1.94], [8.93, 9.04, 3.04], [4.8, 2.82, 6.58], [7.58, 4.7, 10.88], [9.78, 1.46, 3.94], [2.16, 9.81, 9.99], [5.91, 10.32, 10.25], [4.83, 9.41, 6.96], [1.16, 6.29, 3.68], [10.31, 8.16, 6.54], [9.53, 5.11, 5.46], [4.28, 3.01, 10.72], [10.36, 3.67, 9.04], [6.88, 6.55, 3.24], [1.7, 5.81, 0.33], [9.38, 0.34, 9.03], [1.79, 4.5, 6.97]], "O": [[0.32, 4.84, 10.3], [10.5, 10.64, 3.69], [4.04, 4.77, 7.03], [8.93, 2.94, 10.59], [4.22, 10.24, 8.79], [8.82, 7.01, 2.47], [4.66, 7.44, 6.8], [6.09, 3.69, 10.32], [8.99, 3.04, 5.3], [7.52, 0.11, 9.48], [9.84, 2.25, 2.17], [2.62, 7.52, 4.12], [3.42, 4.78, 10.97], [0.23, 6.39, 1.67], [9.56, 0.53, 0.24], [1.13, 10.37, 0.65], [6.43, 5.56, 7.46], [5.71, 8.08, 0.26], [0.51, 2.09, 4.55], [7.84, 5.64, 4.69], [6.79, 2.62, 6.83], [4.37, 8.96, 2.65], [8.77, 6.61, 7.03], [4.99, 6.03, 3.58], [7.4, 1.85, 1.34], [4.63, 3.23, 1.86], [5.44, 1.01, 2.95], [8.86, 9.05, 5.22], [0.61, 9.42, 5.79], [2.33, 0.68, 8.91], [2.34, 2.29, 10.91], [11.02, 1.72, 9.56], [1.66, 4.48, 4.82], [9.67, 9.22, 1.18], [4.76, 6.46, 9.2], [2.07, 9.96, 3.56], [6.64, 9.93, 6.46], [7.35, 6.59, 9.69], [2.07, 6.13, 8.03], [4.57, 0.82, 7.06], [7.04, 8.48, 3.32], [5.07, 3.0, 4.61], [10.9, 7.58, 8.3], [3.74, 9.59, 0.16], [2.92, 2.2, 3.49], [10.73, 9.98, 9.73], [10.31, 5.1, 3.57], [6.38, 5.62, 1.34], [9.18, 9.99, 7.48], [6.42, 10.45, 1.11], [9.03, 4.77, 1.24], [4.03, 2.61, 8.62], [1.63, 7.6, 10.28], [8.43, 0.7, 5.67], [4.83, 1.01, 10.17], [2.66, 2.69, 6.11], [3.49, 7.06, 1.1], [2.19, 8.83, 8.21], [2.29, 5.19, 2.32], [10.98, 8.21, 3.56], [8.57, 4.72, 8.89], [1.49, 3.28, 8.53], [8.08, 0.1, 3.09], [4.03, 9.59, 5.21], [9.2, 2.01, 7.79], [10.72, 4.38, 7.12], [6.15, 8.71, 8.88], [0.04, 6.53, 5.57]], "Si": [[4.04, 0.91, 8.63], [0.63, 9.58, 4.17], [4.54, 2.33, 3.25], [3.33, 8.98, 3.91], [8.96, 1.95, 0.85], [4.87, 6.07, 7.58], [5.91, 7.43, 9.79], [7.83, 5.95, 8.15], [4.29, 8.44, 1.14], [10.58, 10.21, 0.34], [9.82, 5.78, 2.15], [8.26, 2.16, 6.48], [1.59, 2.02, 9.55], [1.95, 2.81, 4.63], [6.8, 0.56, 2.18], [8.18, 10.15, 6.19], [1.43, 7.47, 8.64]]}}, "density": {"method": "The volume that VASP's r²SCAN+rVV10 gave after the learned potential's quench.", "known_error": "It was 4% from the measured density (root mean square) in 45 oxide glasses and dense films.", "g_per_cm3": 5.7}, "thermal_conductivity": {"method": "Calculated by the harmonic theory of Allen and Feldman, in r²SCAN+rVV10 without spin, by our plane-wave PAW DFT code. That relaxed the cell's atoms again at its volume, to 0.003 eV/Å, and found its force constants by perturbation theory, at 500 eV and Γ. They were interpolated to 4×4×4 wavevectors, with the long-ranged forces of the Born charges. A mode's diffusivity sums its couplings to the others by the heat flux, and we gave that sum's delta function a Gaussian's standard deviation of 1.3 meV, which is four spacings of the lower half of the modes. The modes have Bose–Einstein statistics, and the structure is frozen at every temperature. Anharmonicity, the long free paths of sound waves, any electrons' heat and a film's interfaces are left out.", "known_error": "It usually reads low, and it failed its check on films. For about 55 bulk oxide glasses at room temperature, it gave a median 0.8 of the measured value, and 0.65 to 1.1 for eight in ten. About a quarter of those were measured as diffusivities, which we multiplied by our own heat capacities. For 19 oxide and nitride films the median was 0.8 too, but that range was 0.5 to 1.6, and it predicted the changes between one laboratory's films no better than assuming none. In–Zn and In–Ga–Zn oxides read 0.45 to 0.75, and no oxide of Hf or Zr could be checked. Other temperatures are nearly unchecked, and the cold values can be much lower still, as Si₃N₄'s was at 100 K.", "at_300_k_w_per_m_k": 0.574, "along_x_y_and_z_at_300_k_w_per_m_k": [0.622, 0.549, 0.552], "by_temperature_w_per_m_k": {"100 K": 0.304, "150 K": 0.404, "200 K": 0.476, "250 K": 0.532, "300 K": 0.574, "400 K": 0.634, "500 K": 0.672, "600 K": 0.697}}, "dielectric_response": {"method": "Perturbation theory in r²SCAN+rVV10 by our DFT code, on a shifted 2×2×2 mesh, with the ions' part from the harmonic modes at Γ. One soft mode can dominate that part in a cell.", "known_error": "These weren't themselves checked against measurements. In 356 oxide cells both constants were a median 2% above those of a method in VASP, whose static constant erred by about 25% against measured oxides. That one was 1.6 to 1.8 times too high for five of nine films with much La or Zr, and only 0.4 to 0.6 of the four highest measured constants, those of Nb₂O₅, SrTa₂O₆, LaLuO₃ and a bismuth borate.", "electronic_dielectric_constant": 3.19, "static_dielectric_constant": 9.59, "mean_born_charges_e": {"Hf": 4.74, "O": -2.03, "Si": 3.4}}, "run_times": ["r²SCAN+rVV10 relaxation, perturbation theory with a field and Allen–Feldman sums in our DFT code (102 atoms): 686 s on 16 vCPUs (AMD EPYC)."]}